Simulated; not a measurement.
{"material": "amorphous Hf₀.₈Be₀.₂O₁.₈ on Si", "family": "amorphous insulators on silicon, germanium and other cubic channels", "design": {"channel": "Si", "host": "Hf", "guest": "Be", "share": 0.2, "nitrogen": 0}, "what": "one periodic stack of amorphous Hf₀.₈Be₀.₂O₁.₈ and Si(001), with two interfaces", "formula": "Be8Hf32O88Si88", "method": "A stack is periodic, with two abrupt interfaces on Si(001), and has no native oxide, interlayer, hydrogen or fixed charge. The insulator has just enough extra anions to take the electrons of the faces' cut bonds. The insulator was melted and quenched between the faces by the learned potential PET-MAD, with every mass set to 25 u, under restraints that keep the channel whole, its back bonds free of anions, the anions apart and the film unpolarised. Then r²SCAN relaxed it for up to about eight steps at one k-point, with the channel's inner planes held, and lined up the two sides by the potentials at their atoms. The insulator's edges are medians over 6 cells of the glass alone, which PET-MAD quenched and r²SCAN relaxed. They are from PBE0 with 1/ε∞ of exact exchange, in one snapshot of PET-MAD's zero-point and 300 K vibrations. The channel's edges are HSE06's at r²SCAN's lattice, with the valence edge raised as spin–orbit coupling raises r²SCAN's. The code is our DFT code, but for the channel's lattice and spin–orbit shift and the glass's ε∞, which are VASP's.", "check_against_measurements": {"summary": "This method failed its check, against internal photoemission from one group on 12 channels and photoemission from seven groups on silicon. Between channels, a change in the insulator's conduction edge over the channel's valence edge was 0.68 eV off (root mean square), where 0.5 was allowed and predicting no change gives 0.70. A change of insulator was 0.69 eV off for electrons, against 0.64, and 0.87 for holes, against 0.92. Without silica, both were about twice as far off as predicting no change. Against internal photoemission, the conduction edges of insulators other than silica lay 0.5 eV too low on silicon, on average, and 0.5 eV too high on germanium. Barriers for holes were 0.7 eV too high on average, and Al₂O₃'s and HfO₂'s on silicon 0.9 to 2.3 eV too high. Nine of the alloy channels weren't compared, SiGe among them. The channel's gap, which the barrier for electrons subtracts, is unchecked, as are the density, the permittivity and the bonds.", "properties": {}}, "caveats": ["The potential feels no long-range field, and it sets where the ions near the interface end up, and so the interface's dipole. Melting eight pairs again in r²SCAN moved their mean barriers by up to 0.7 eV, and the standard errors leave that out.", "A stack has a gap if r²SCAN gives it over 0.3 eV at its one k-point. The others are averaged in, and the mean is unsound if they are the majority.", "By our own rule, a cell is partly crystallised if its cations' strongest Bragg peak is over half a perfect crystal's. Glassy ones have 0.15 to 0.4 of it, and some lie between.", "The hybrid's gaps of these glasses can miss those of real films by about 2 eV either way. Silica's is 9.9 eV against a measured 8.9 (Afanas'ev and Stesmans, 2000)."], "against_photoemission": "This very pair wasn't compared. In the check's HfO₂ on Si, the insulator's conduction edge over the channel's valence edge is 0.65 eV below the median of 3 series of measurements (whose values span 0.1 eV), and the barrier for holes is 1.12 eV above the median of 6 series of measurements (whose values span 0.6 eV). In the check's Hf₀.₉Si₀.₁O₂ on Si, the insulator's conduction edge over the channel's valence edge is 0.25 eV below one group's measured value, and the barrier for holes is 0.63 eV above one group's measured value. This design may miss by another amount.", "this_stack": {"electron_barrier_ev": 1.542, "hole_barrier_ev": 3.604, "r2scan_gap_at_one_k_point_ev": 1.177}, "mean_of_all_stacks": {"electron_barrier_ev": 1.493, "hole_barrier_ev": 3.652, "percent_with_a_gap": 100.0}, "partly_crystallised": false, "strongest_bragg_peak_of_the_cations": 0.279, "mean_atom_of_the_channel_faces": {"bonds_to_insulator_anions": 2.0, "bonds_to_insulator_cations": 0.0, "bonds_along_the_face": 0.0, "share_with_under_four_bonds": 0.0}, "largest_force_left_ev_angstrom": 0.064, "quench_ps": 14.1, "structure_from_learned_potential": {"lattice_angstrom": [[10.88, 0.0, 0.0], [0.0, 10.88, 0.0], [0.0, 0.0, 29.315]], "sites_fractional": [["Si", 0.0257, 0.0169, 0.4649], ["Si", 0.2227, 0.2301, 0.4637], ["Si", 0.9949, 0.4762, 0.4648], ["Si", 0.2843, 0.7893, 0.4656], ["Si", 0.4923, 0.9894, 0.4544], ["Si", 0.7013, 0.1862, 0.476], ["Si", 0.5236, 0.5319, 0.4688], ["Si", 0.7266, 0.7382, 0.4551], ["Si", 0.1207, 0.3673, 0.4151], ["Si", 0.3687, 0.1292, 0.4165], ["Si", 0.1333, 0.8797, 0.4174], ["Si", 0.3754, 0.6279, 0.4211], ["Si", 0.6225, 0.3635, 0.4281], ["Si", 0.8638, 0.1157, 0.4241], ["Si", 0.6167, 0.8685, 0.4084], ["Si", 0.8836, 0.624, 0.4194], ["Si", 0.9888, 0.2425, 0.3725], ["Si", 0.2504, 0.0026, 0.3695], ["Si", 0.0036, 0.7516, 0.3723], ["Si", 0.2497, 0.5004, 0.3732], ["Si", 0.5006, 0.2546, 0.3735], ["Si", 0.7511, 0.9989, 0.3705], ["Si", 0.4905, 0.7414, 0.3679], ["Si", 0.7503, 0.4926, 0.3757], ["Si", 0.125, 0.125, 0.3247], ["Si", 0.375, 0.375, 0.3247], ["Si", 0.125, 0.625, 0.3247], ["Si", 0.375, 0.875, 0.3247], ["Si", 0.625, 0.125, 0.3247], ["Si", 0.875, 0.375, 0.3247], ["Si", 0.625, 0.625, 0.3247], ["Si", 0.875, 0.875, 0.3247], ["Si", 0.0, 0.0, 0.2783], ["Si", 0.25, 0.25, 0.2783], ["Si", 0.0, 0.5, 0.2783], ["Si", 0.25, 0.75, 0.2783], ["Si", 0.5, 0.0, 0.2783], ["Si", 0.75, 0.25, 0.2783], ["Si", 0.5, 0.5, 0.2783], ["Si", 0.75, 0.75, 0.2783], ["Si", 0.125, 0.375, 0.232], ["Si", 0.375, 0.125, 0.232], ["Si", 0.125, 0.875, 0.232], ["Si", 0.375, 0.625, 0.232], ["Si", 0.625, 0.375, 0.232], ["Si", 0.875, 0.125, 0.232], ["Si", 0.625, 0.875, 0.232], ["Si", 0.875, 0.625, 0.232], ["Si", 0.0, 0.25, 0.1856], ["Si", 0.25, 0.0, 0.1856], ["Si", 0.0, 0.75, 0.1856], ["Si", 0.25, 0.5, 0.1856], ["Si", 0.5, 0.25, 0.1856], ["Si", 0.75, 0.0, 0.1856], ["Si", 0.5, 0.75, 0.1856], ["Si", 0.75, 0.5, 0.1856], ["Si", 0.125, 0.125, 0.1392], ["Si", 0.375, 0.375, 0.1392], ["Si", 0.125, 0.625, 0.1392], ["Si", 0.375, 0.875, 0.1392], ["Si", 0.625, 0.125, 0.1392], ["Si", 0.875, 0.375, 0.1392], ["Si", 0.625, 0.625, 0.1392], ["Si", 0.875, 0.875, 0.1392], ["Si", 0.0005, 0.0051, 0.0926], ["Si", 0.2466, 0.2527, 0.0907], ["Si", 0.0072, 0.4972, 0.0905], ["Si", 0.2494, 0.7485, 0.0928], ["Si", 0.5054, 0.998, 0.0927], ["Si", 0.7528, 0.2485, 0.092], ["Si", 0.5056, 0.5001, 0.0931], ["Si", 0.7491, 0.7491, 0.0919], ["Si", 0.1322, 0.3784, 0.0379], ["Si", 0.3827, 0.1286, 0.0488], ["Si", 0.1277, 0.881, 0.0477], ["Si", 0.3776, 0.6221, 0.0475], ["Si", 0.6388, 0.3835, 0.0464], ["Si", 0.8827, 0.132, 0.0435], ["Si", 0.6357, 0.8826, 0.0433], ["Si", 0.8768, 0.6228, 0.0471], ["Si", 0.9847, 0.2702, 0.9918], ["Si", 0.2752, 0.9884, 0.0037], ["Si", 0.9826, 0.7704, 0.0056], ["Si", 0.2985, 0.4757, 0.994], ["Si", 0.5012, 0.2658, 0.0051], ["Si", 0.787, 0.9871, 0.9955], ["Si", 0.4827, 0.7707, 0.0059], ["Si", 0.7815, 0.4845, 0.995], ["O", 0.7706, 0.0446, 0.9432], ["Hf", 0.5051, 0.4984, 0.5858], ["O", 0.0288, 0.9233, 0.9057], ["O", 0.9004, 0.4963, 0.8339], ["O", 0.6854, 0.0537, 0.608], ["O", 0.2489, 0.0247, 0.9504], ["O", 0.2625, 0.7581, 0.9039], ["Hf", 0.3141, 0.5003, 0.7567], ["Hf", 0.6318, 0.6637, 0.9072], ["O", 0.2955, 0.532, 0.9436], ["Hf", 0.0707, 0.1753, 0.7825], ["O", 0.5067, 0.727, 0.9535], ["Hf", 0.762, 0.9973, 0.7856], ["O", 0.5647, 0.8926, 0.6525], ["Hf", 0.1214, 0.4137, 0.8399], ["O", 0.1873, 0.4217, 0.705], ["Hf", 0.0807, 0.734, 0.9007], ["O", 0.1958, 0.2656, 0.6304], ["Hf", 0.7425, 0.9845, 0.6714], ["Hf", 0.9344, 0.7647, 0.7008], ["Hf", 0.9917, 0.1974, 0.6269], ["O", 0.0739, 0.8719, 0.7177], ["O", 0.9394, 0.758, 0.5525], ["Hf", 0.367, 0.2628, 0.8271], ["O", 0.1326, 0.7799, 0.6046], ["Hf", 0.8441, 0.9218, 0.8895], ["O", 0.8623, 0.5867, 0.688], ["O", 0.9901, 0.9456, 0.5126], ["O", 0.0525, 0.699, 0.9651], ["O", 0.2864, 0.9852, 0.8674], ["O", 0.2009, 0.0501, 0.7619], ["O", 0.8992, 0.1155, 0.7675], ["Be", 0.7747, 0.1434, 0.5802], ["O", 0.7153, 0.2836, 0.7798], ["O", 0.3116, 0.4414, 0.8408], ["O", 0.6762, 0.0982, 0.7232], ["Be", 0.0825, 0.6678, 0.7889], ["O", 0.0809, 0.5036, 0.5117], ["Hf", 0.8293, 0.33, 0.8309], ["O", 0.947, 0.3595, 0.6736], ["O", 0.263, 0.2988, 0.5105], ["O", 0.8796, 0.8627, 0.6427], ["O", 0.5933, 0.9333, 0.7961], ["O", 0.3866, 0.3554, 0.5908], ["O", 0.0278, 0.2999, 0.5677], ["O", 0.079, 0.0493, 0.8336], ["O", 0.3606, 0.6009, 0.7009], ["O", 0.8828, 0.8718, 0.9844], ["Hf", 0.0158, 0.4938, 0.719], ["Hf", 0.513, 0.7536, 0.7986], ["Be", 0.8944, 0.8403, 0.5135], ["O", 0.8985, 0.5134, 0.5928], ["O", 0.6763, 0.4375, 0.5776], ["O", 0.3358, 0.8257, 0.6647], ["Hf", 0.3442, 0.5916, 0.882], ["O", 0.4699, 0.515, 0.5203], ["Be", 0.5757, 0.3853, 0.8829], ["O", 0.7497, 0.2094, 0.5284], ["O", 0.5716, 0.7158, 0.736], ["O", 0.9556, 0.3487, 0.762], ["O", 0.1003, 0.0297, 0.63], ["O", 0.5021, 0.2653, 0.8721], ["O", 0.3779, 0.8904, 0.7849], ["O", 0.8464, 0.8662, 0.8203], ["O", 0.2046, 0.3056, 0.7868], ["Hf", 0.6364, 0.1461, 0.9039], ["O", 0.1234, 0.1242, 0.4794], ["O", 0.21, 0.7387, 0.5103], ["Hf", 0.2411, 0.6721, 0.6467], ["O", 0.7035, 0.8277, 0.9082], ["O", 0.4361, 0.0354, 0.6028], ["O", 0.4589, 0.1413, 0.7824], ["O", 0.8171, 0.2709, 0.6089], ["Be", 0.5654, 0.9877, 0.6088], ["O", 0.4752, 0.2689, 0.6772], ["Hf", 0.3958, 0.8901, 0.9131], ["O", 0.097, 0.1842, 0.7035], ["Hf", 0.844, 0.6733, 0.8226], ["O", 0.5907, 0.0806, 0.4823], ["O", 0.7987, 0.8794, 0.7272], ["O", 0.0384, 0.1968, 0.9474], ["Hf", 0.3791, 0.1962, 0.6307], ["O", 0.8747, 0.1125, 0.6737], ["O", 0.578, 0.2067, 0.9637], ["Be", 0.4056, 0.9471, 0.6514], ["O", 0.7008, 0.3498, 0.6952], ["O", 0.1365, 0.5641, 0.8772], ["O", 0.6669, 0.6598, 0.8316], ["O", 0.7122, 0.3311, 0.8826], ["O", 0.7238, 0.5584, 0.9519], ["O", 0.9986, 0.2681, 0.8448], ["Hf", 0.0928, 0.6585, 0.5513], ["O", 0.1124, 0.7679, 0.8225], ["Hf", 0.9944, 0.9145, 0.5915], ["Hf", 0.847, 0.3788, 0.5518], ["O", 0.4714, 0.7517, 0.8705], ["O", 0.4469, 0.3759, 0.7694], ["O", 0.908, 0.0742, 0.583], ["O", 0.5206, 0.0126, 0.8988], ["O", 0.3708, 0.6355, 0.7992], ["O", 0.1332, 0.5359, 0.7811], ["O", 0.5192, 0.5131, 0.8891], ["O", 0.3823, 0.8819, 0.9883], ["Hf", 0.5089, 0.7056, 0.6742], ["O", 0.1864, 0.543, 0.5944], ["O", 0.3424, 0.0586, 0.6785], ["O", 0.8802, 0.3762, 0.9783], ["O", 0.6355, 0.6317, 0.4757], ["O", 0.766, 0.0753, 0.8535], ["O", 0.6197, 0.5772, 0.6455], ["Hf", 0.1341, 0.0957, 0.9007], ["O", 0.7725, 0.8343, 0.4928], ["O", 0.9531, 0.6656, 0.7639], ["O", 0.0921, 0.6452, 0.6871], ["O", 0.2249, 0.2395, 0.8725], ["O", 0.8787, 0.3992, 0.4847], ["O", 0.4095, 0.6396, 0.6135], ["Be", 0.471, 0.0, 0.7863], ["Hf", 0.1716, 0.0104, 0.6946], ["Hf", 0.8388, 0.2476, 0.7204], ["O", 0.9, 0.7167, 0.8836], ["Hf", 0.1948, 0.3735, 0.5662], ["O", 0.3943, 0.8904, 0.4799], ["Hf", 0.5609, 0.2566, 0.7369], ["Hf", 0.208, 0.9212, 0.8116], ["O", 0.3947, 0.3611, 0.9881], ["Hf", 0.7769, 0.4666, 0.6439], ["Be", 0.1658, 0.2987, 0.6834]]}, "structure_after_r2scan": {"lattice_angstrom": [[10.88, 0.0, 0.0], [0.0, 10.88, 0.0], [0.0, 0.0, 29.315]], "sites_fractional": [["Si", 0.0231, 0.0128, 0.4643], ["Si", 0.2178, 0.2269, 0.464], ["Si", 0.9894, 0.4745, 0.4657], ["Si", 0.2876, 0.7896, 0.4632], ["Si", 0.4912, 0.9882, 0.4528], ["Si", 0.6977, 0.1823, 0.4746], ["Si", 0.5205, 0.5303, 0.4686], ["Si", 0.7216, 0.7369, 0.4564], ["Si", 0.1171, 0.3666, 0.4161], ["Si", 0.3669, 0.1299, 0.4169], ["Si", 0.1329, 0.8788, 0.4169], ["Si", 0.3755, 0.6263, 0.4202], ["Si", 0.6208, 0.3619, 0.429], ["Si", 0.8616, 0.1129, 0.4241], ["Si", 0.6166, 0.8663, 0.408], ["Si", 0.882, 0.6255, 0.4209], ["Si", 0.9876, 0.2409, 0.3725], ["Si", 0.2501, 0.003, 0.3693], ["Si", 0.0026, 0.7501, 0.3723], ["Si", 0.2476, 0.4988, 0.373], ["Si", 0.4997, 0.2542, 0.3733], ["Si", 0.7501, 0.9973, 0.37], ["Si", 0.4901, 0.7406, 0.3673], ["Si", 0.7497, 0.4921, 0.3762], ["Si", 0.125, 0.125, 0.3247], ["Si", 0.375, 0.375, 0.3247], ["Si", 0.125, 0.625, 0.3247], ["Si", 0.375, 0.875, 0.3247], ["Si", 0.625, 0.125, 0.3247], ["Si", 0.875, 0.375, 0.3247], ["Si", 0.625, 0.625, 0.3247], ["Si", 0.875, 0.875, 0.3247], ["Si", 0.0, 0.0, 0.2783], ["Si", 0.25, 0.25, 0.2783], ["Si", 0.0, 0.5, 0.2783], ["Si", 0.25, 0.75, 0.2783], ["Si", 0.5, 0.0, 0.2783], ["Si", 0.75, 0.25, 0.2783], ["Si", 0.5, 0.5, 0.2783], ["Si", 0.75, 0.75, 0.2783], ["Si", 0.125, 0.375, 0.232], ["Si", 0.375, 0.125, 0.232], ["Si", 0.125, 0.875, 0.232], ["Si", 0.375, 0.625, 0.232], ["Si", 0.625, 0.375, 0.232], ["Si", 0.875, 0.125, 0.232], ["Si", 0.625, 0.875, 0.232], ["Si", 0.875, 0.625, 0.232], ["Si", 0.0, 0.25, 0.1856], ["Si", 0.25, 0.0, 0.1856], ["Si", 0.0, 0.75, 0.1856], ["Si", 0.25, 0.5, 0.1856], ["Si", 0.5, 0.25, 0.1856], ["Si", 0.75, 0.0, 0.1856], ["Si", 0.5, 0.75, 0.1856], ["Si", 0.75, 0.5, 0.1856], ["Si", 0.125, 0.125, 0.1392], ["Si", 0.375, 0.375, 0.1392], ["Si", 0.125, 0.625, 0.1392], ["Si", 0.375, 0.875, 0.1392], ["Si", 0.625, 0.125, 0.1392], ["Si", 0.875, 0.375, 0.1392], ["Si", 0.625, 0.625, 0.1392], ["Si", 0.875, 0.875, 0.1392], ["Si", 0.9993, 0.0052, 0.0932], ["Si", 0.2461, 0.2538, 0.0904], ["Si", 0.0065, 0.4974, 0.0903], ["Si", 0.249, 0.7483, 0.0934], ["Si", 0.5038, 0.9999, 0.0923], ["Si", 0.7509, 0.2488, 0.0923], ["Si", 0.5044, 0.5005, 0.0934], ["Si", 0.7485, 0.7493, 0.0919], ["Si", 0.132, 0.3803, 0.037], ["Si", 0.38, 0.1296, 0.0474], ["Si", 0.1256, 0.8797, 0.0489], ["Si", 0.3754, 0.6216, 0.0478], ["Si", 0.6344, 0.3817, 0.0466], ["Si", 0.8792, 0.13, 0.0442], ["Si", 0.6331, 0.8821, 0.0432], ["Si", 0.8742, 0.6214, 0.0468], ["Si", 0.9808, 0.2687, 0.994], ["Si", 0.2716, 0.985, 0.0046], ["Si", 0.9832, 0.7688, 0.0065], ["Si", 0.2969, 0.4821, 0.9925], ["Si", 0.4958, 0.2693, 0.0038], ["Si", 0.7858, 0.9832, 0.9961], ["Si", 0.48, 0.7698, 0.0065], ["Si", 0.7767, 0.4809, 0.996], ["O", 0.7659, 0.038, 0.9434], ["Hf", 0.4875, 0.4942, 0.5855], ["O", 0.0241, 0.9149, 0.9044], ["O", 0.8936, 0.4856, 0.8343], ["O", 0.6703, 0.0427, 0.6078], ["O", 0.2406, 0.0176, 0.951], ["O", 0.2487, 0.7729, 0.8863], ["Hf", 0.3002, 0.4865, 0.7576], ["Hf", 0.6222, 0.6547, 0.9079], ["O", 0.2921, 0.5482, 0.943], ["Hf", 0.0596, 0.1536, 0.7807], ["O", 0.5045, 0.7236, 0.9546], ["Hf", 0.7492, 0.9833, 0.7852], ["O", 0.5459, 0.8822, 0.6528], ["Hf", 0.1084, 0.3986, 0.8419], ["O", 0.1751, 0.4021, 0.7075], ["Hf", 0.0727, 0.7225, 0.9007], ["O", 0.18, 0.2556, 0.631], ["Hf", 0.7287, 0.9714, 0.6705], ["Hf", 0.9116, 0.7439, 0.6975], ["Hf", 0.978, 0.1855, 0.6266], ["O", 0.0572, 0.8442, 0.7068], ["O", 0.9389, 0.7463, 0.5491], ["Hf", 0.3509, 0.2454, 0.8294], ["O", 0.1238, 0.7765, 0.6034], ["Hf", 0.8371, 0.9134, 0.8895], ["O", 0.8407, 0.5654, 0.6895], ["O", 0.9866, 0.938, 0.5116], ["O", 0.0584, 0.7002, 0.9661], ["O", 0.2897, 0.0066, 0.8676], ["O", 0.1711, 0.0075, 0.7622], ["O", 0.8845, 0.1023, 0.7681], ["Be", 0.7608, 0.1334, 0.5798], ["O", 0.6986, 0.27, 0.7795], ["O", 0.3001, 0.4297, 0.8383], ["O", 0.6616, 0.0833, 0.7232], ["Be", 0.0682, 0.656, 0.7856], ["O", 0.0779, 0.4987, 0.5128], ["Hf", 0.8191, 0.3202, 0.8289], ["O", 0.9349, 0.3395, 0.6742], ["O", 0.2534, 0.2922, 0.5124], ["O", 0.8576, 0.8463, 0.6399], ["O", 0.5802, 0.9211, 0.7967], ["O", 0.3702, 0.3528, 0.592], ["O", 0.0116, 0.294, 0.5687], ["O", 0.0763, 0.0446, 0.8362], ["O", 0.3401, 0.5971, 0.7029], ["O", 0.883, 0.8693, 0.9845], ["Hf", 0.0009, 0.4758, 0.7187], ["Hf", 0.5057, 0.742, 0.7998], ["Be", 0.892, 0.8313, 0.5112], ["O", 0.8738, 0.5004, 0.5957], ["O", 0.6536, 0.4217, 0.5793], ["O", 0.3089, 0.8294, 0.6672], ["Hf", 0.3359, 0.5845, 0.8771], ["O", 0.4612, 0.5141, 0.5198], ["Be", 0.5638, 0.3749, 0.8818], ["O", 0.7419, 0.2029, 0.528], ["O", 0.556, 0.7037, 0.7365], ["O", 0.936, 0.3352, 0.7624], ["O", 0.0845, 0.0181, 0.6299], ["O", 0.4897, 0.2543, 0.8722], ["O", 0.3643, 0.8758, 0.7907], ["O", 0.836, 0.8555, 0.8203], ["O", 0.1884, 0.2842, 0.7893], ["Hf", 0.6315, 0.1405, 0.9042], ["O", 0.1195, 0.1201, 0.4798], ["O", 0.2192, 0.7381, 0.5091], ["Hf", 0.2215, 0.6675, 0.6473], ["O", 0.7003, 0.816, 0.9081], ["O", 0.4205, 0.0272, 0.6036], ["O", 0.441, 0.1253, 0.7833], ["O", 0.8013, 0.2583, 0.6093], ["Be", 0.5493, 0.9781, 0.6088], ["O", 0.4604, 0.2613, 0.6774], ["Hf", 0.3871, 0.8888, 0.9125], ["O", 0.0906, 0.1634, 0.7054], ["Hf", 0.8392, 0.6639, 0.8227], ["O", 0.5881, 0.0769, 0.4818], ["O", 0.7856, 0.8658, 0.7264], ["O", 0.0298, 0.1925, 0.9493], ["Hf", 0.3648, 0.1903, 0.6304], ["O", 0.8607, 0.0979, 0.6737], ["O", 0.574, 0.2082, 0.9628], ["Be", 0.3904, 0.9439, 0.6519], ["O", 0.6837, 0.3338, 0.6957], ["O", 0.1303, 0.5534, 0.8777], ["O", 0.6616, 0.6516, 0.8313], ["O", 0.7006, 0.3225, 0.8808], ["O", 0.7162, 0.549, 0.952], ["O", 0.9832, 0.2546, 0.8445], ["Hf", 0.099, 0.6601, 0.548], ["O", 0.0877, 0.7563, 0.8198], ["Hf", 0.9788, 0.904, 0.5909], ["Hf", 0.831, 0.3696, 0.5525], ["O", 0.4661, 0.7421, 0.872], ["O", 0.4303, 0.3593, 0.7699], ["O", 0.8935, 0.0635, 0.5824], ["O", 0.5177, 0.0032, 0.9019], ["O", 0.363, 0.6231, 0.801], ["O", 0.1213, 0.5241, 0.7806], ["O", 0.5089, 0.5039, 0.8868], ["O", 0.3767, 0.8778, 0.9878], ["Hf", 0.4907, 0.6965, 0.6748], ["O", 0.1755, 0.5397, 0.5939], ["O", 0.3309, 0.0562, 0.6795], ["O", 0.8769, 0.3743, 0.9794], ["O", 0.6316, 0.6299, 0.4775], ["O", 0.7549, 0.0636, 0.8532], ["O", 0.5987, 0.5675, 0.6461], ["Hf", 0.1257, 0.0941, 0.9027], ["O", 0.7645, 0.8317, 0.4953], ["O", 0.9383, 0.6504, 0.7619], ["O", 0.0703, 0.6201, 0.6831], ["O", 0.2069, 0.2477, 0.8771], ["O", 0.872, 0.4016, 0.4868], ["O", 0.3912, 0.6371, 0.6155], ["Be", 0.4555, 0.9859, 0.7893], ["Hf", 0.1645, 0.984, 0.693], ["Hf", 0.822, 0.2326, 0.7202], ["O", 0.8954, 0.707, 0.8841], ["Hf", 0.1781, 0.3692, 0.5663], ["O", 0.3956, 0.8902, 0.4792], ["Hf", 0.5441, 0.2414, 0.7375], ["Hf", 0.198, 0.9046, 0.8196], ["O", 0.3932, 0.3672, 0.9846], ["Hf", 0.7528, 0.4513, 0.6442], ["Be", 0.1534, 0.2796, 0.6848]]}, "definitions": "The barrier for holes is the channel's valence edge less the insulator's, and that for electrons is the insulator's conduction edge less the channel's. By our own rule, the glass's valence edge passes over one filled level for every 20 anions, which in oxides usually puts it 0.2 to 0.7 eV under the highest, and with nitrogen can put it further. Its conduction edge passes over up to as many empty levels that are spread over fewer than ten atoms.", "run_times": ["r²SCAN and HSE06 on the channel's crystal in our DFT code (8 atoms): 26 s on 16 vCPUs (Intel Xeon).", "melt, quench and vibrations of the glass with PET-MAD, 6 runs (98 atoms): 2,570 to 3,251 s each on 4 vCPUs (AMD EPYC).", "r²SCAN relaxation of the glass in our DFT code, 6 runs (98 atoms): 114 to 414 s each on 16 vCPUs (AMD EPYC, Intel Xeon).", "levels of the glass in our DFT code, once with HSE06 and twice with dielectric-dependent PBE0, 6 runs (98 atoms): 385 to 1,327 s each on 16 vCPUs (AMD EPYC, Intel Xeon).", "melt and quench of the insulator on the channel with PET-MAD, 10 runs (216 atoms): 940 to 1,894 s each on 16 vCPUs (AMD EPYC).", "r²SCAN relaxation of the stack in our DFT code, 10 runs (216 atoms): 102 to 387 s each on 16 vCPUs (AMD EPYC, Intel Xeon)."]}